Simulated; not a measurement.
{"material": "amorphous Ge₂₄Ag₉Te₆₇", "family": "selector and phase-change alloys", "design": {"base": "Te", "second": "Ge", "second_percent": 24, "third": "Ag", "third_percent": 9, "fourth": null, "fourth_percent": 0}, "nominal_atomic_percent": {"Ag": 9.0, "Ge": 24.0, "Te": 67.0}, "method": "One cell of this glass, which learned potentials quenched from the melt and DFT then relaxed. One cell's values scatter about the glass's. The melts were cooled under a load, which was chosen to bring six trial glasses near their measured densities. So fast a quench leaves more disorder than a real glass has, and the composition may really crystallise or unmix. VASP then calculated the cells in r²SCAN+rVV10 at one k-point, without spin. A cell counts as relaxed if no force is over 0.15 eV/Å. A learned potential proposes how the ions follow a strain or a field, and directions in which it slides are pinned. That can leave one cell's modulus a fifth too high. The moduli are Voigt's averages, an upper bound. Neighbours are counted within 0.4 Å of the sum of their covalent radii but not across four-membered rings, and their means are over the atoms. The mean bond length averages each kind of bond's median. The formation energy is from the elements' crystals and molecules, whose runs had their own cutoff and k-meshes, with no correction. The electrons' responses are plain r²SCAN's. The spectrum is of independent electrons on a finer mesh, with the empty bands raised by HSE06's shift. Tauc's line is fitted where α is 100,000 to 400,000 per cm. The index is at 1550 nm, from that spectrum alone. The index leaves out the defects' absorption, below the Tauc gap or under 0.25 eV in r²SCAN. A nearly gapless cell's index can be a fifth from the others'.", "check_against_measurements": {"summary": "Against measurements on chalcogenide films and glasses, this method's mean error, and its root-mean-square error in a change, were: density 3% low and 4% (32 cases, and 1 with no value); Young's modulus 14% low and 20% (32 cases); index 7% high and 11% (18 cases); dielectric constant κ 4% high and 24% (8 cases, and 2 with no value); Tauc gap 22% low and 29% (27 cases). Over amorphous materials of all sorts, they were 1% high and 2% for 50 bond lengths, and 1% high and 13% for 53 coordination numbers. Between like materials the Tauc gap did no better than predicting no change. There were too few cases to judge dielectric constant κ. No formation energy or thermal conductivity was compared.", "properties": {"density": {"bar": "met", "least_change_taken_as_resolved": "10%"}, "Young's modulus": {"bar": "missed, with an error in a change of 20%, against a bar of 13% and 44% for predicting no change", "least_change_taken_as_resolved": "22%"}, "refractive index": {"bar": "missed, with an error in a change of 11%, against a bar of 3.5% and 22% for predicting no change", "least_change_taken_as_resolved": "13%"}, "mean bond length": {"bar": "missed, with an error in a change of 2.7% among films, against a bar of 2% and 22% for predicting no change", "least_change_taken_as_resolved": "4%"}, "mean coordination number": {"bar": "missed, with an error in a change of 13% (15% among films), against a bar of 10% and 69% for predicting no change", "least_change_taken_as_resolved": "17%"}}, "failed": {"Tauc gap, between like materials": "an error in a change of 29%, against a bar of 9% and 24% for predicting no change"}}, "doubts": ["Its gap in r²SCAN is under 0.25 eV on the spectrum's finer mesh, and defect levels often inflate such a cell's ε∞, which here is 23.4."], "atoms_in_the_cell": {"Ag": 10, "Ge": 24, "Te": 68}, "density_g_per_cm3": 5.909, "youngs_modulus_gpa": 27.298, "mean_coordination": 3.157, "mean_bond_length_angstrom": 2.77, "formation_energy_ev_per_atom": 0.057, "refractive_index": 5.16, "tauc_gap_ev": 0.377, "bulk_modulus_gpa": 23.811, "shear_modulus_gpa": 10.428, "electronic_dielectric_constant": 23.359, "hse06_gap_between_levels_at_gamma_ev": 0.615, "failures": [], "structure_from_the_learned_potential": {"cubic_cell_side_angstrom": 14.611, "positions_angstrom": {"Ag": [[5.599, 13.751, 10.426], [2.889, 8.361, 9.87], [1.489, 7.74, 3.462], [1.246, 6.112, 5.904], [10.794, 6.508, 6.66], [0.339, 12.944, 2.628], [8.594, 3.721, 2.194], [13.871, 2.642, 9.692], [8.591, 7.469, 4.544], [14.564, 1.336, 5.041]], "Ge": [[3.099, 4.267, 8.609], [9.123, 6.848, 8.74], [10.916, 7.753, 3.495], [2.27, 4.401, 0.371], [13.314, 8.716, 5.715], [12.864, 9.94, 0.764], [12.809, 2.666, 13.116], [5.427, 9.965, 3.15], [10.485, 0.467, 3.477], [10.484, 11.142, 6.58], [4.734, 7.493, 14.52], [5.973, 7.301, 8.353], [10.485, 3.283, 7.781], [11.346, 14.471, 8.011], [10.609, 13.705, 12.312], [7.384, 10.158, 10.85], [7.515, 12.331, 5.608], [13.025, 13.012, 13.424], [0.01, 6.055, 12.301], [1.723, 4.345, 12.582], [3.876, 0.348, 4.482], [5.711, 3.135, 11.591], [2.365, 11.236, 0.493], [7.247, 2.169, 5.733]], "Te": [[13.924, 13.844, 10.588], [7.991, 9.93, 2.622], [0.217, 7.356, 10.047], [4.456, 1.791, 13.524], [12.894, 6.289, 4.796], [0.027, 3.464, 3.223], [11.647, 7.642, 0.953], [12.894, 12.554, 6.675], [13.256, 10.335, 12.785], [7.783, 12.78, 2.944], [5.728, 14.37, 6.259], [10.089, 12.147, 9.32], [2.521, 12.713, 4.432], [7.068, 11.932, 8.963], [11.317, 12.059, 1.048], [3.407, 10.244, 12.925], [8.582, 2.647, 11.487], [6.997, 5.699, 3.167], [4.164, 7.815, 2.557], [9.382, 4.265, 5.589], [0.971, 13.442, 14.586], [4.478, 12.114, 1.894], [7.333, 11.296, 13.298], [9.238, 3.952, 14.186], [8.684, 1.566, 8.773], [2.767, 4.396, 4.289], [10.237, 10.662, 13.234], [12.241, 5.213, 13.025], [3.776, 5.123, 11.165], [7.164, 5.067, 8.803], [1.521, 2.07, 1.31], [11.164, 5.236, 9.372], [1.669, 12.193, 11.598], [4.671, 1.427, 2.26], [7.38, 1.34, 3.079], [2.509, 1.669, 9.62], [12.929, 11.442, 9.51], [0.453, 6.016, 1.409], [0.539, 10.115, 2.115], [9.55, 0.031, 5.952], [3.623, 7.209, 7.429], [1.233, 9.008, 5.974], [7.47, 7.767, 0.155], [3.785, 12.567, 8.204], [0.601, 2.049, 12.049], [5.342, 10.331, 5.736], [11.965, 10.164, 4.013], [12.933, 13.991, 4.092], [12.428, 1.431, 0.809], [1.569, 13.826, 6.943], [5.283, 1.704, 9.368], [5.581, 8.286, 10.833], [11.754, 8.972, 7.804], [7.795, 13.986, 12.476], [11.039, 3.219, 3.539], [0.451, 5.037, 8.469], [5.592, 4.592, 5.301], [2.47, 2.041, 5.967], [1.798, 10.814, 9.185], [1.156, 7.743, 13.894], [9.899, 0.384, 0.01], [9.631, 8.811, 10.699], [7.621, 8.736, 6.796], [12.819, 2.193, 7.2], [7.891, 5.916, 12.767], [4.794, 4.828, 0.542], [4.289, 13.737, 12.823], [11.313, 1.609, 11.212]]}}, "structure_relaxed_by_dft": {"cubic_cell_side_angstrom": 14.784, "positions_angstrom": {"Ag": [[5.863, 14.058, 10.411], [2.845, 8.05, 10.209], [1.517, 7.837, 3.528], [1.316, 6.258, 6.001], [11.039, 6.581, 6.853], [0.415, 13.151, 3.031], [8.817, 3.709, 2.363], [14.229, 2.664, 9.662], [8.508, 7.62, 4.393], [14.745, 1.092, 4.767]], "Ge": [[3.016, 4.469, 8.662], [9.315, 6.851, 8.881], [11.019, 7.733, 3.628], [2.17, 4.549, 0.309], [13.501, 8.851, 5.779], [13.004, 9.912, 0.684], [12.963, 2.593, 13.183], [5.498, 10.033, 3.27], [10.562, 0.852, 3.503], [10.602, 11.284, 6.697], [4.701, 7.799, 0.026], [6.075, 7.407, 8.376], [10.672, 3.33, 7.9], [11.833, 14.691, 8.254], [10.709, 13.683, 12.357], [7.612, 10.142, 10.949], [7.764, 12.639, 5.535], [13.315, 13.342, 13.972], [14.504, 6.205, 12.504], [1.528, 4.564, 12.678], [3.896, 0.407, 4.502], [5.804, 3.389, 11.529], [2.239, 11.135, 0.86], [7.459, 1.918, 5.539]], "Te": [[13.914, 14.357, 10.173], [8.043, 9.942, 2.671], [0.08, 7.602, 10.247], [4.472, 1.97, 13.446], [13.137, 6.395, 4.962], [14.551, 3.316, 3.054], [11.572, 7.742, 1.034], [13.016, 12.724, 6.663], [13.46, 10.284, 12.897], [7.868, 12.898, 2.826], [5.81, 14.557, 6.201], [10.307, 12.273, 9.35], [2.657, 12.833, 4.585], [7.249, 12.016, 9.145], [11.571, 12.128, 0.96], [3.215, 10.206, 13.303], [8.777, 2.799, 11.539], [7.049, 5.58, 3.278], [4.197, 7.878, 2.714], [9.471, 4.484, 5.828], [1.078, 13.479, 0.353], [4.491, 12.117, 1.945], [7.469, 11.212, 13.417], [9.348, 4.072, 14.439], [8.872, 1.615, 8.934], [2.774, 4.497, 4.386], [10.575, 10.647, 13.217], [12.197, 5.107, 13.46], [3.613, 5.277, 11.229], [7.265, 5.093, 8.606], [1.565, 2.159, 1.278], [11.277, 5.19, 9.623], [1.954, 12.506, 12.098], [4.696, 1.557, 2.317], [7.506, 1.208, 2.83], [2.561, 1.768, 9.649], [13.234, 11.673, 9.626], [0.384, 6.054, 1.54], [0.222, 10.182, 2.418], [9.648, 0.211, 5.943], [3.653, 7.455, 7.599], [1.231, 9.23, 6.033], [7.449, 7.92, 0.071], [3.823, 12.797, 8.431], [0.615, 2.152, 12.108], [5.536, 10.561, 5.866], [12.072, 10.188, 4.021], [12.833, 14.059, 4.055], [12.703, 1.06, 0.593], [1.617, 13.931, 7.024], [5.34, 1.822, 9.337], [5.804, 8.262, 10.919], [11.892, 9.101, 7.817], [7.919, 13.907, 12.665], [11.283, 3.523, 3.819], [0.356, 5.289, 8.612], [5.456, 4.751, 5.417], [2.33, 2.026, 5.924], [2.327, 10.916, 9.751], [0.979, 7.796, 14.183], [10.06, 0.209, 14.667], [9.916, 8.856, 10.828], [7.7, 8.88, 6.783], [13.022, 2.319, 7.232], [7.821, 5.876, 12.978], [4.709, 5.057, 0.343], [4.4, 14.045, 12.798], [11.423, 1.506, 11.298]]}}, "run_times": ["melt and quench on the learned potential PET-MAD-S 1.6 (with VASP's single points, to correct its pressure), 6 runs (98 to 102 atoms): 3,048 to 5,562 s each on 4 vCPUs (AMD EPYC, Intel Xeon).", "r²SCAN+rVV10 relaxation in VASP, 6 runs (98 to 102 atoms): 653 to 1,487 s each on 16 vCPUs (AMD EPYC, Intel Xeon).", "r²SCAN response to a field in VASP, with no result, 3 runs: 70 to 15,444 s each on 16 vCPUs (AMD EPYC, Intel Xeon).", "r²SCAN+rVV10 elastic constants in VASP, 6 runs (98 to 102 atoms): 909 to 2,707 s each on 16 vCPUs (AMD EPYC, Intel Xeon).", "HSE06 levels in VASP, 4 runs (98 to 102 atoms): 247 to 303 s each on 16 vCPUs (AMD EPYC, Intel Xeon).", "r²SCAN optical spectrum in VASP, 4 runs (98 to 102 atoms): 394 to 704 s each on 16 vCPUs (AMD EPYC, Intel Xeon).", "r²SCAN response to a field in VASP (102 atoms): 15,503 s on 16 vCPUs (AMD EPYC).", "r²SCAN+rVV10 force constants in VASP (102 atoms): 716 s on 16 vCPUs (AMD EPYC)."]}